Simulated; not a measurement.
{"step": "C• + H₂ → C–H + H", "site": "a dangling bond on C, backed by three Si", "place": "0.7 Å into the 4H-SiC from interface 2, the C face, (000-1), of 4H-SiC under SiO₂", "stack": "SiO₂ on the polar faces of 4H-SiC (model 4)", "series": ["the step X• + H₂ → X–H + H (X is the site's own atom), at the dangling bonds in a stack of SiO₂ on the polar faces of 4H-SiC (model 4)"], "model": "The clean cell has 280 atoms and is 11.1 × 11.1 Å in the plane. It repeats 15 Å of 4H-SiC and 11 Å of amorphous SiO₂, with no vacuum. In the plane the 4H-SiC has r²SCAN's lattice constant (a = 3.078 Å). The film is one small, fully bonded network of about 2.3 g/cm³, which stands in for the glass. Interface 1 has 11 Si–O bonds to the film, with one C adatom on a hollow between three Si (the H3 site) and one C atom on a Si site of the top plane. Interface 2 has six C–Si and three C–O bonds to the film. The cell is one of 48 networks that were annealed by switching bonds under a model of springs, with eight H atoms on chosen sorts of site. The learned potential PET-MAD relaxed the lowest, and r²SCAN chose among eight for a low energy, a clean gap, a small field in the channel and a usual density. The cell was aged until 47 anneals and pushes with PET-MAD proposed nothing that r²SCAN put 0.01 eV lower. r²SCAN then relaxed its atoms and its period. A real interface has many local structures, and this is only one.", "method": "Plane-wave PAW DFT in our DFT code, with waves that fade out about a cutoff of 510 eV and end at 561, the one k-point (¼, ¼, ¼) and 0.01 eV of Gaussian smearing. A model of springs sketched routes for this step, with its possible partners and the sides from which they meet. PET-MAD and another learned potential followed those, and proposed 2 routes. The meta-GGA r²SCAN took a single point at each one's top, and relaxed the ends of each, with all atoms free in a fixed lattice. It ran a climbing-image nudged elastic band of five inner images on 2 of them, and the one with about the lowest top is given, with a preference for the named bonds and for low ends. The screened hybrid HSE06 then relaxed that route's ends and band again. The values in the double range-separated hybrid HISS and the long-range corrected hybrid LC-ωPBE are single points on HSE06's structures. The values in r²SCAN+rVV10 and the GGA RPBE are single points on r²SCAN's structures. The periodic images of each stage's fitted dipole are removed by this study's own model of layered dielectrics. Every functional's start, top and end were solved with a search for lower electronic states. This is one step at one site of one model, and another mechanism can be lower. The energies have no vibrations, tunnelling or temperature.", "known_errors": "Against 10 measured activation energies of H₂'s reaction with dangling bonds and of the H's loss, with zero-point terms, HSE06 was 0.35 eV off on average (16% of their size). That missed our marks, but beat predicting no change between like cases. The others' mean misses were: HISS 0.36 eV (17%), r²SCAN 0.39 eV (18%). At the Si and Ge of a channel, its barriers counted from H₂ in the gas were on average 0.33 eV too low (21%), and its energies to free an H atom 0.48 eV too high (18%). Some of the measured barriers count from H₂ dissolved in the oxide, which could move that first error by 0.1 eV (6%) either way. Those are all in Si, SiGe, SiC or SiO₂, and no other material's, passivant's or step's energy was checked. In 162 cases drawn at random, a wider search from another seed found a top over 0.1 eV lower in r²SCAN for 11, by up to 1.05 eV (65% of its barrier). In 124 cases, VASP's r²SCAN barrier on the same structures differed by 0.01 eV on average (0.9%). A site alone was relaxed once from the clean stack's structure, with no search for lower forms. ", "conventions": "The reaction energy is the end's less the start's. Each is this route's own local minimum, with the reactants or the products side by side, and their lowest form can lie well under it. Atoms keep their numbers in the clean stack, but for added ones and the site's own H, which follow those, and z runs across the layers. Each near atom is given in one periodic image, so a bond may cross the cell's edge. An IAO charge is an atom's charge in our DFT code's intrinsic atomic orbitals.", "bonds_in_HSE06": {"broken": ["H281–H282"], "formed": ["C9–H281"]}, "barrier_eV": {"HSE06": 0.4, "HISS": 0.49, "LC-ωPBE": 0.47, "r²SCAN": 0.41, "r²SCAN+rVV10": 0.4, "RPBE": 0.45}, "reverse_barrier_eV": {"HSE06": 0.34, "HISS": 0.44, "LC-ωPBE": 0.51, "r²SCAN": 0.24, "r²SCAN+rVV10": 0.25, "RPBE": 0.21}, "reaction_energy_eV": {"HSE06": 0.06, "HISS": 0.05, "LC-ωPBE": -0.04, "r²SCAN": 0.17, "r²SCAN+rVV10": 0.15, "RPBE": 0.24}, "eV over the neutral dangling bond alone and H₂ in the gas": {"start": {"HSE06": 0.08, "HISS": 0.05, "LC-ωPBE": 0.08, "r²SCAN": 0.01, "r²SCAN+rVV10": -0.1, "RPBE": 0.25}, "top": {"HSE06": 0.48, "HISS": 0.54, "LC-ωPBE": 0.55, "r²SCAN": 0.42, "r²SCAN+rVV10": 0.3, "RPBE": 0.71}, "end": {"HSE06": 0.14, "HISS": 0.1, "LC-ωPBE": 0.04, "r²SCAN": 0.18, "r²SCAN+rVV10": 0.04, "RPBE": 0.49}}, "eV over the neutral passivated site alone and a free H atom": {"start": {"HSE06": 0.0, "HISS": 0.0, "LC-ωPBE": 0.1, "r²SCAN": -0.25, "r²SCAN+rVV10": -0.31, "RPBE": -0.07}, "top": {"HSE06": 0.4, "HISS": 0.49, "LC-ωPBE": 0.57, "r²SCAN": 0.16, "r²SCAN+rVV10": 0.09, "RPBE": 0.39}, "end": {"HSE06": 0.06, "HISS": 0.05, "LC-ωPBE": 0.06, "r²SCAN": -0.08, "r²SCAN+rVV10": -0.16, "RPBE": 0.17}}, "reaction_energy_between_the_separated_parts_eV": {"HSE06": 0.08, "HISS": 0.05, "LC-ωPBE": -0.02, "r²SCAN": 0.26, "r²SCAN+rVV10": 0.21, "RPBE": 0.32}, "agreement_of_the_functionals": {"spread_of_the_barrier": "0.09 eV, or 22% of HSE06's barrier", "all_give_the_reaction_energy_one_sign": false}, "paths": {"HSE06": {"distance_along_it_angstrom": [0.0, 0.99, 2.02, 2.98, 4.24, 4.99, 5.73], "uncorrected_energy_eV": [0.0, 0.02, 0.02, 0.09, 0.4, 0.09, 0.06], "lengths_angstrom": {"C9–H281": [3.67, 3.59, 3.23, 2.44, 1.35, 1.1, 1.1], "H281–H282": [0.74, 0.74, 0.74, 0.74, 0.93, 1.86, 2.51]}}, "r²SCAN": {"distance_along_it_angstrom": [0.0, 0.95, 1.92, 2.51, 3.53, 4.64, 5.91], "uncorrected_energy_eV": [0.0, 0.02, 0.03, 0.02, 0.09, 0.41, 0.17], "lengths_angstrom": {"C9–H281": [3.61, 3.59, 3.11, 3.16, 2.33, 1.34, 1.1], "H281–H282": [0.74, 0.74, 0.74, 0.74, 0.74, 0.95, 2.38]}}}, "hydrogen's_vibrations_in_r²SCAN": {"moving_atoms_with_all_others_held": ["H281", "H282"], "harmonic_modes_per_cm": {"start": [143, 196, 306, 350, 369, 4418], "top": ["1118i", 377, 446, 1011, 1026, 1378], "end": [129, 255, 319, 916, 931, 2871], "H₂ in the gas": [4437]}, "zero_point_energy_to_add_eV": {"barrier": {"H": -0.096, "D": -0.068}, "top_over_H₂_in_the_gas": {"H": -0.01, "D": -0.01}, "reverse_barrier": {"H": -0.073, "D": -0.052}, "reaction_energy": {"H": -0.022, "D": -0.016}}}, "rates": {"about": "Estimates as (kT/h) exp(−barrier/kT), with any zero-point term above, and with no entropy or tunnelling. They are for atoms that already lie as at that end, so the supply of a reactant isn't in them. A barrier under 0.15 eV has none, nor has a path with no top between its ends, or an end that is held or that lies over a dip. The isotope ratio is from the harmonic partition functions of the modes above. An error of 0.1 eV is a factor of 18 at 125 °C, and of 6 at 400 °C.", "forward at 125 °C": {"log10_per_second": {"HSE06": 9.1, "HISS": 7.9, "LC-ωPBE": 8.2, "r²SCAN": 8.9, "r²SCAN+rVV10": 9.1, "RPBE": 8.4}, "spread_in_decades": 1.2, "rate_over_that_with_D_for_every_moving_H": 4.3}, "forward at 400 °C": {"log10_per_second": {"HSE06": 10.9, "HISS": 10.2, "LC-ωPBE": 10.3, "r²SCAN": 10.8, "r²SCAN+rVV10": 10.9, "RPBE": 10.5}, "spread_in_decades": 0.7, "rate_over_that_with_D_for_every_moving_H": 2.8}, "reverse at 125 °C": {"log10_per_second": {"HSE06": 9.5, "HISS": 8.3, "LC-ωPBE": 7.4, "r²SCAN": 10.8, "r²SCAN+rVV10": 10.7}, "spread_in_decades": 3.4, "rate_over_that_with_D_for_every_moving_H": 2.7}, "reverse at 400 °C": {"log10_per_second": {"HSE06": 11.1, "HISS": 10.4, "LC-ωPBE": 9.9, "r²SCAN": 11.9, "r²SCAN+rVV10": 11.8}, "spread_in_decades": 2.0, "rate_over_that_with_D_for_every_moving_H": 2.0}}, "electrons_in_HSE06": {"gap of 4H-SiC, eV": 3.13, "start": {"iao_charges": {"H281": 0.0, "H282": -0.01, "C9": -0.83}, "hirshfeld_spins": {"C9": 0.6}, "localised orbitals over the valence edge of 4H-SiC": [{"eV": 1.99, "spin": "down", "filling": 0.0, "largest_shares": {"C9": 0.55}}]}, "top": {"iao_charges": {"H281": 0.07, "H282": 0.03, "C9": -0.91}, "hirshfeld_spins": {"H282": 0.36, "C9": 0.32, "H281": 0.08}, "localised orbitals over the valence edge of 4H-SiC": [{"eV": -0.11, "spin": "up", "filling": 1.0, "largest_shares": {"H282": 0.11, "C9": 0.11, "H281": 0.03, "C40": 0.02}}, {"eV": -0.1, "spin": "up", "filling": 1.0, "largest_shares": {"H282": 0.15, "C9": 0.15, "H281": 0.05, "C31": 0.03}}, {"eV": 2.67, "spin": "down", "filling": 0.0, "largest_shares": {"H282": 0.34, "C9": 0.27, "H281": 0.09}}]}, "end": {"iao_charges": {"H281": 0.2, "H282": 0.01, "C9": -0.99}, "hirshfeld_spins": {"H282": 0.82}}}, "ends_in_HSE06": {"start": [{"atom": "H281", "bonds_angstrom": {"H282": 0.743}}, {"atom": "H282", "bonds_angstrom": {"H281": 0.743}}, {"atom": "C9", "bonds_angstrom": {"Si30": 1.85, "Si16": 1.855, "Si25": 1.858}, "bond_angles_degrees": [113.8, 114.5, 117.3]}], "end": [{"atom": "H281", "bonds_angstrom": {"C9": 1.1}}, {"atom": "H282", "bonds_angstrom": {}}, {"atom": "C9", "bonds_angstrom": {"H281": 1.1, "Si30": 1.876, "Si16": 1.884, "Si25": 1.885}, "bond_angles_degrees": [107.2, 107.7, 108.8, 109.6, 110.3, 113.0]}]}, "near_atoms_in_HSE06_angstrom": {"start": {"H282": [0.43, -0.16, -1.3], "H281": [-0.19, 0.25, -1.26], "C9": [0.17, 0.12, 2.38], "O219": [-1.71, 2.03, -0.27], "O261": [2.18, -1.59, -0.25], "O245": [2.7, 0.88, -0.2], "O238": [0.77, 2.76, -0.22], "O232": [0.28, -3.07, -0.93], "Si216": [2.21, 2.3, 0.37], "Si30": [-0.22, -1.65, 2.74], "Si25": [-1.13, 1.38, 2.79], "O223": [-2.42, -1.57, -1.75], "Si16": [1.9, 0.61, 2.86], "C14": [-1.97, -2.13, 2.16], "O247": [-1.46, 0.21, -3.66], "C1": [3.18, -0.61, 2.22], "C2": [2.29, 2.33, 2.22], "Si198": [-1.89, -1.3, -3.26], "C45": [-0.23, -1.64, 4.68], "C40": [-1.1, 1.35, 4.72], "C31": [1.91, 0.6, 4.75], "Si54": [0.19, 0.1, 5.33]}, "top, those over 0.1 Å from the start": {"H282": [0.0, 0.0, 0.0], "H281": [0.1, 0.07, 0.92], "C9": [0.17, 0.12, 2.27]}, "end, those over 0.1 Å from the start": {"H282": [0.2, 0.05, -1.38], "H281": [0.18, 0.13, 1.12], "C9": [0.17, 0.12, 2.22]}}, "other_routes_in_r²SCAN": ["It came to the given one's energies again."], "run_times": ["r²SCAN relaxation in our DFT code (280 atoms): 35 s on 16 vCPUs (AMD EPYC).", "r²SCAN single point with a search for lower states in our DFT code, 5 runs (279 to 281 atoms): 129 to 431 s each on 16 vCPUs (AMD EPYC, Intel Xeon).", "sketches of the reaction's routes from a model of springs: 5 s on 2 vCPUs (AMD EPYC).", "searches for saddles and their ends with a learned potential, and not DFT (281 atoms): 28 s on one shared H100.", "r²SCAN single point in our DFT code, 2 runs (281 atoms): 51 to 116 s each on 16 vCPUs (AMD EPYC, AMD EPYC 9755).", "r²SCAN relaxation of a reaction's end in our DFT code, 5 runs (279 to 281 atoms): 195 to 572 s each on 16 vCPUs (Intel Xeon, Intel Xeon Platinum 8488C).", "search of the reaction's routes with the learned potential PET-MAD (281 atoms): 1,222 s on 16 vCPUs (AMD EPYC).", "r²SCAN elastic band in our DFT code, 2 runs (281 atoms): 2,594 to 2,731 s each on 16 vCPUs (Intel Xeon 6975P-C).", "HSE06 relaxation in our DFT code (280 atoms): 266 s on 16 vCPUs (AMD EPYC).", "HSE06 single point with a search for lower states in our DFT code (280 atoms): 32 s on one H200.", "HSE06 relaxation of a reaction's end in our DFT code, 2 runs (281 atoms): 431 to 1,184 s each on 16 vCPUs (AMD EPYC, Intel Xeon Platinum 8488C).", "HSE06 elastic band in our DFT code (281 atoms): 4,403 s on 32 vCPUs (Intel Xeon).", "HSE06 single point with a search for lower states in our DFT code, 4 runs (279 to 281 atoms): 36 to 38 s each on one H100.", "HSE06 relaxation of a reaction's end in our DFT code (279 atoms): 39 s on one H100.", "HISS single point with a search for lower states in our DFT code, 4 runs (279 to 281 atoms): 50 to 85 s each on one H100.", "HISS single point with a search for lower states in our DFT code (280 atoms): 51 s on one H200.", "RPBE single point with a search for lower states in our DFT code, 5 runs (279 to 281 atoms): 58 to 438 s each on 16 vCPUs (AMD EPYC, Intel Xeon).", "r²SCAN+rVV10 single point with a search for lower states in our DFT code, 5 runs (279 to 281 atoms): 80 to 544 s each on 16 vCPUs (AMD EPYC, Intel Xeon).", "LC-ωPBE single point with a search for lower states in our DFT code, 4 runs (279 to 281 atoms): 69 to 74 s each on one H100.", "LC-ωPBE single point with a search for lower states in our DFT code (280 atoms): 71 s on one H200.", "r²SCAN displacements of hydrogen in our DFT code, 3 runs (281 atoms): 1,630 to 1,938 s each on 16 vCPUs (Intel Xeon)."]}